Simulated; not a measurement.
{"formula": "Sc2AgIn", "space_group": "P4/mmm", "property": "Bader charges", "method": {"name": "r²SCAN, with Bader's analysis of the density", "program": "our DFT code", "known_error": "In our tests on over 100 crystals, our DFT code's and VASP's mean charges of an element differed by 0.01 e in the median, and by about 0.3 e at most, in perchlorates, where our DFT code's match a calculation with all the electrons."}, "notes": ["A Bader charge is not an oxidation state: in a salt it's usually smaller, and in an alloy it also counts how the atoms share the space.", "Our own script averages the atoms' charges, and gives any maximum of the density on a bond between two like atoms of a non-metal or metalloid to those atoms.", "Electrons between the atoms, as in an electride, count as an atom's unless the density has a maximum there."], "caution": "The crystal's structure or ground state is in some doubt; see the notes after the results.", "values": {"mean_charges_e": {"Sc": 1.47, "Ag": -1.55, "In": -1.38}, "mean_basin_volumes_Å3": {"Sc": 12.7, "Ag": 27.9, "In": 31.6}}, "structure": {"cell": {"a": 3.435, "c": 7.187}, "sites": [["Sc", "2g", 0, 0, 0.234], ["Ag", "1c", 0.5, 0.5, 0], ["In", "1d", 0.5, 0.5, 0.5]], "relaxed_in": "r²SCAN", "starting_structure": "a calculated one from the Open Quantum Materials Database"}, "ground_state": {"method": "r²SCAN", "program": "our DFT code", "energy_above_hull_meV_per_atom": 12, "magnetic_order": "none"}, "notes_on_the_results": {"notes": ["The remaining notes are on the crystal's structure and ground state.", "Another structure of this formula, one from the Materials Project in space group Fm-3m, lies 11 meV per atom below the crystal."]}, "run_times": {"this_property": ["Our DFT code, r²SCAN single point with Bader charges (4 atoms, 2,400 k-points): 17 s on 4 vCPUs (AMD EPYC)."]}}